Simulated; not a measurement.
{"formula": "C16H13Cl2P", "space_group": "P-1", "property": "effective masses", "method": {"name": "r²SCAN+rVV10 without spin–orbit coupling or phonons, as the bare bands' conductivity masses, averaged over each edge's carriers at 300 K", "program": "The DFT code and BoltzTraP2 26.3.1"}, "notes": ["A carrier's mass is the harmonic mean over directions.", "The distance to the next band is the least at one k-point, among the states within 0.1 eV of the edge.", "Values are capped at 50 mₑ. A heavier mass is only rough, and the interpolation's noise can make it far too light.", "Coordinates of k are in the reciprocal axes of the conventional cell.", "The remaining notes are on the crystal's structure and ground state.", "In a crystal of molecules, the gap in r²SCAN+rVV10 was typically 35 to 45% narrower than by G₀W₀ in our tests."], "values": {"electron_mass_mₑ": 3.5, "electron_masses_by_direction_mₑ": {"at 19° from the normal to the bc plane": 1.8, "at 21° from b": 4.2, "at 3° from c": 13}, "electron_density_of_states_mass_mₑ": 3.3, "effective_density_of_conduction_states_at_300_K_per_cm3": 1.5e+20, "conduction_bottom_at": "zone-boundary point k = (0.5, 0.5, 0.5)", "distance_to_the_next_conduction_band_eV": 0.42, "hole_mass_mₑ": 4.5, "hole_masses_by_direction_mₑ": {"at 2° from a": 2.2, "at 2° from [01−1]": 5.2, "at 21° from [011]": "over 50"}, "hole_density_of_states_mass_mₑ": 4.4, "effective_density_of_valence_states_at_300_K_per_cm3": 2.3e+20, "valence_top_at": "zone-boundary point k = (0.5, 0.5, 0.5)", "distance_to_the_next_valence_band_eV": 0.43}, "structure": {"cell": {"a": 7.333, "b": 8.148, "c": 11.912, "alpha": 83.66, "beta": 84.9, "gamma": 85.86}, "sites": [["C", "2i", -0.0212, 0.3826, 0.1907], ["C", "2i", -0.0015, 0.0416, 0.1851], ["C", "2i", 0.0829, 0.8899, 0.7179], ["C", "2i", 0.0928, 0.7175, 0.7165], ["C", "2i", 0.0601, 0.3134, 0.0952], ["C", "2i", 0.0694, 0.1427, 0.0926], ["C", "2i", 0.1533, -0.0043, 0.6246], ["C", "2i", 0.2109, 0.0924, 0.547], ["C", "2i", 0.2514, 0.3771, 0.4657], ["C", "2i", 0.2768, 0.2065, 0.4575], ["C", "2i", 0.2803, 0.6723, 0.3978], ["C", "2i", 0.3157, 0.4928, 0.3794], ["C", "2i", 0.3652, 0.1517, 0.3581], ["C", "2i", 0.4082, 0.4349, 0.2806], ["C", "2i", 0.4288, 0.263, 0.2691], ["C", "2i", 0.4878, 0.804, 0.8377], ["H", "2i", -0.0272, 0.5154, 0.1931], ["H", "2i", 0.0049, 0.9086, 0.1841], ["H", "2i", 0.1574, 0.664, 0.6425], ["H", "2i", 0.118, 0.3925, 0.0235], ["H", "2i", 0.1338, 0.088, 0.0188], ["H", "2i", 0.1795, 0.4194, 0.5419], ["H", "2i", 0.1522, 0.69, 0.4504], ["H", "2i", 0.27, 0.7528, 0.3193], ["H", "2i", 0.3466, 0.7709, 0.8591], ["H", "2i", 0.3824, 0.0203, 0.35], ["H", "2i", 0.3901, 0.7144, 0.442], ["H", "2i", 0.435, 0.2436, 0.0901], ["H", "2i", 0.4893, 0.9385, 0.829], ["P", "2i", 0.4894, 0.4403, 0.8417], ["Cl", "2i", 0.284, 0.7093, 0.105], ["Cl", "2i", 0.3535, 0.2707, 0.7659]], "relaxed_in": "r²SCAN+rVV10", "starting_structure": "a measured one from the Crystallography Open Database"}, "ground_state": {"method": "r²SCAN+rVV10", "program": "dft", "energy_above_hull_meV_per_atom": 199, "magnetic_order": "none"}, "notes_on_the_results": {"notes": ["Holes, whose edge lies at the zone-boundary point k = (0.5, 0.5, 0.5): 2.21 mₑ at 2° from a, 5.16 at 2° from [01−1] and 56 at 21° from [011], with a harmonic mean of 4.52. Their density-of-states mass, with all bands and valleys, is 4.38 mₑ. At the edge's own wavevector, the next band lies 0.59 eV lower. Among the states within 0.1 eV of the edge, that vertical distance falls to about 0.43 eV.", "The remaining notes are on the crystal's structure and ground state.", "Its volume ends 8% smaller than in the measured structure from which it began. The calculation leaves out thermal and zero-point expansion."], "on_the_method": {"known_error": "We have no test on crystals of molecules or on bands as narrow as its electrons' and holes', whose masses depend strongly on the functional, and whose real carriers often hop as small polarons."}}, "run_times": {"this_property": ["r²SCAN+rVV10 single point with band energies, 4 runs (64 atoms, 18 k-points): from 32 s (bands at 43 k-points) to 91 s (bands at 320 k-points) on 16 vCPUs (Intel Xeon), summing to 4.4 min.", "BoltzTraP2, band interpolation and Boltzmann transport (64 atoms, 4 bands, 289 irreducible k-points): 3 s on 4 vCPUs (AMD EPYC).", "Together these used 70 vCPU-minutes."]}}